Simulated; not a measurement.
{"formula": "Cu2ZnSnSe4", "space_group": "I-42m", "property": "the optical frequencies, with the atoms that move in each", "method": {"name": "lattice dynamics at Γ, starting from the crystal as relaxed in r²SCAN+D4", "program": "our DFT code", "run_in": "r²SCAN+D4", "as_run": ["Our DFT code calculated the vibrations at Γ from displacements in r²SCAN+D4, for the relaxed crystal."], "in_general": "The harmonic frequencies at the zone centre of the primitive cell are calculated in the ground state's own method and magnetic order, for a metal or an insulator. They leave out the longitudinal shift, anharmonicity and the rest of the zone, so they can't show that a crystal is stable. Against 15 or more crystals' measurements, r²SCAN's and HSE06's highest frequency was typically 2 or 3% off, more if soft. Our DFT code gives the force constants, or VASP the forces on displaced atoms, from which our own scripts take them. The scripts impose the crystal's symmetry and the acoustic sum rule, and find the modes."}, "notes": ["Our DFT code calculated the vibrations at Γ from displacements in r²SCAN+D4, for the relaxed crystal."], "structure": {"cell": {"a": 5.666, "c": 11.372}, "sites": [["Cu", "4d", 0, 0.5, 0.25], ["Zn", "2a", 0, 0, 0], ["Sn", "2b", 0, 0, 0.5], ["Se", "8i", 0.2408, 0.2408, 0.1344]], "relaxed_in": "r²SCAN+D4", "starting_structure": "a calculated one from the Materials Project"}, "values": {"lowest_optical_vibration_at_Γ_in_cm⁻¹": 58, "highest_vibration_at_Γ_without_the_longitudinal_shift_in_cm⁻¹": 231}, "notes_on_the_results": {"notes": ["Optical vibrations at Γ in cm⁻¹, each with the element that has the largest share of its kinetic energy: 58 (×2, 37% Se), 67 (73% Cu), 80 (34% Sn), 85 (×2, 36% Se), 149 (79% Cu), 154 (×2, 59% Cu), 177 (100% Se), 179 (100% Se), 186 (×2, 49% Se), 190 (100% Se), 200 (×2, 62% Se), 207 (73% Se), 220 (×2, 60% Se), 222 (50% Zn), 231 (59% Se).", "Each element's frequency in cm⁻¹, if one of its atoms moved in every primitive cell, all in step, with the other atoms held, as a root mean square over sites and directions: Cu 133, Zn 153, Sn 155 and Se 169. The root mean square of all the frequencies at Γ, with the three acoustic ones as zero, is 157 cm⁻¹."], "on_the_method": {"caveats": ["This is the stannite ordering. Neutron studies find the kesterite ordering, with Cu and Zn partly mixed."]}}, "run_times": {"this_calculation": ["Our DFT code, r²SCAN+D4 finite-difference Γ-point phonons with their ground state (8 atoms, 432 k-points): 2.6 min on 16 vCPUs (AMD EPYC)."]}}